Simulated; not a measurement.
{"formula": "Ti4CrC5", "space_group": "R-3m", "property": "altermagnetism and spin splitting", "method": {"name": "r²SCAN", "program": "dft", "known_error": "Its classing of a given order agreed with a second analysis for all 137 antiferromagnets in our tests, so it is as sure as the calculated order and structure."}, "notes": ["The remaining notes are on the crystal's structure and ground state.", "r²SCAN puts the magnetic metals Cr, Fe and Co too low in energy beside many of their compounds, so one that has been made can seem unstable, most of all where that element is among its competing phases.", "r²SCAN can give a metal moments that are too large, or that the real one lacks, and can choose the wrong order."], "caution": "The crystal's structure or ground state is in some doubt; see the notes after the results.", "values": {"is_altermagnet": false, "largest_spin_moment_within_a_sphere_μB": 1.75}, "structure": {"cell": {"a": 3.04, "c": 36.906}, "sites": [["Ti", "6c", 0, 0, 0.2005], ["Ti", "6c", 0, 0, 0.3983], ["Cr", "3a", 0, 0, 0], ["C", "3b", 0, 0, 0.5], ["C", "6c", 0, 0, 0.0985], ["C", "6c", 0, 0, 0.3027]], "relaxed_in": "r²SCAN", "starting_structure": "a calculated one from the Materials Project"}, "ground_state": {"method": "r²SCAN", "program": "dft", "energy_above_hull_meV_per_atom": 30, "magnetic_order": "antiferromagnetic", "kind_of_order_is_decided_in_this_method": false}, "notes_on_the_results": {"notes": ["In the calculated order, spins are parallel out to 12.16 Å, and opposed in all of the Cr–Cr pairs at 12.43 Å and in all at 12.79 Å. The real crystal's pattern can be another.", "It isn't an altermagnet, since a translation takes one spin's atoms to the other's, which makes the two spins' bands the same at every k-point. None of the orders that were searched is one.", "The remaining notes are on the crystal's structure and ground state.", "The magnetic order is undecided, since the lowest states are too close to rank with confidence."]}}